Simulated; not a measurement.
{"formula": "Ti3NiIr2InAl2", "space_group": "Amm2", "property": "Mössbauer parameters", "of": {"nucleus": "193Ir"}, "method": {"name": "r²SCAN", "program": "dft", "known_error": "These runs use's own PAW data, which differ from the ground state's."}, "notes": ["Spin–orbit coupling is left out, which can move the gradients at and beside Ir and In. In our tests it moved some heavy elements' by next to nothing, and Bi's in Bi₂Se₃ by over half."], "values": {"sites": {"Ir": {"isomer_shift_mm_per_s": 1.32, "quadrupole_splitting_mm_per_s": 4.18, "Vzz_1e21_V_per_m2": 25.8, "asymmetry": 0.56, "Vzz_axis": "along a"}}}, "structure": {"cell": {"a": 3.043, "b": 12.51, "c": 7.231}, "sites": [["Ti", "2a", 0, 0, 0], ["Ti", "4d", 0, 0.1997, 0.4217], ["Ni", "2a", 0, 0, 0.6414], ["Ir", "4e", 0.5, 0.1703, 0.1077], ["In", "2b", 0.5, 0, 0.3549], ["Al", "4e", 0.5, 0.1343, 0.7487]], "relaxed_in": "r²SCAN", "starting_structure": "a calculated one from the Open Quantum Materials Database"}, "ground_state": {"method": "r²SCAN", "program": "dft", "energy_above_hull_meV_per_atom": 30, "magnetic_order": "none"}, "notes_on_the_results": {"notes": ["The parameters are for atoms at rest. Velocities are for the γ ray of 73 keV. The splitting has the sign of eQVzz, for the ground level's tabulated quadrupole moment Q of +751 mb (Stone, IAEA, INDC(NDS)-0833, 2021).", "By Löwdin's projections in the DFT code, Ir's d orbitals hold 8.00 electrons, and dxy + dx²−y² − (dxz + dyz)/2 − dz² is +0.11, with z along the axis of Vzz. These counts move charge from anions to cations, so they compare only between sites with like neighbours, and to about 0.03 electron. A positive imbalance makes Vzz more positive, but uneven p orbitals, which aren't counted, often outweigh it.", "The isomer shift is against Ir metal, from the density at the nucleus by a straight line that is fitted to the measured shifts of 7 sites. So few sites make the known error itself unsure, and five of them are complex ions, which we calculated in salts of our own choice."]}, "run_times": {"this_property": ["r²SCAN single point with electric field gradients (9 atoms, 2,880 k-points): 4.4 min on 4 vCPUs (Intel Xeon).", "r²SCAN single point with electric field gradients on a coarser k-mesh as a check (9 atoms, 1,440 k-points): 3.3 min on 4 vCPUs (Intel Xeon).", "r²SCAN single point (9 atoms, 660 k-points): 35 s on 4 vCPUs (AMD EPYC).", "Together these used 33 vCPU-minutes."]}}